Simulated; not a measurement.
{"molecule": "TaCpCl4", "what": "The cross section and rate for the ionisation of tetrachloro(cyclopentadienyl)tantalum by electrons, with its polarisability, in the gas", "formula": "C5H5Cl4Ta", "ligands": {"Cp": "cyclopentadienyl"}, "about": "Each species is calculated as one molecule in vacuum, in its lowest form found. Molecules are chosen to fill series, and some have never been made.", "series": ["The ions of TaCl4X, in the gas"], "method": {"structure": "The lowest form found of the neutral, a singlet, from starts that the learned potential OrbMol-v2 proposed. It was relaxed in ωB97X-D3(BJ), in PySCF.", "cross_section": "The binary-encounter-Bethe (BEB) model of Kim and Rudd (Phys. Rev. A 50, 3954), a formula with no fitted constant, on the binding and kinetic energies of Hartree–Fock orbitals from PySCF 2.15.1. Those are in def2-TZVP. The level with the largest share (68%) of the orbital that ωB97X-D3(BJ)'s ion lacks is moved to ωB97M-V's vertical ionisation energy, as is any that lies above that, and the others keep Hartree–Fock's energies, which are often too deep. The rates depend strongly on those levels, so they're rougher than the peak. It's the total over all the ions that a collision gives, but leaves out excitation followed by autoionisation. Orbitals of like energies are listed together. Atoms beyond Ne have that basis uncontracted, and SBKJC core potentials, after Huo and Kim (Chem. Phys. Lett. 319, 576). Ionisation from those cores is left out.", "on_G₀W₀'s_levels": "The same sum, on ωB97X-D3(BJ)'s orbitals in that basis, with their binding energies from PySCF's G₀W₀ (density-fitted, by analytic continuation), and with no level moved. Each estimates a band of the photoelectron spectrum, without spin–orbit coupling, though beyond about 20 eV a real band often breaks up into satellites. Levels that DFT puts deeper than 40 eV only keep DFT's energies, and are marked so. A level's make-up is Löwdin's, in the free atoms' orbitals.", "dipole_and_polarisability": "ωB97M-V without its VV10 term, in PySCF, with all electrons in x2c-TZVPPall and diffuse functions. The polarisability is the electronic part alone, from the dipole in small static fields."}, "checks_against_measurements": ["On 1 measured peak cross section of a transition metal's compound, BEB on Hartree–Fock's levels is off by 0.30 Å² (2.0%), but that is too few to judge. BEB on G₀W₀'s levels is off by 9.7%.", "The rates, and the cross sections away from the peak, aren't checked.", "On 23 measured first photoelectron bands of transition metals' compounds (mostly closed shells), G₀W₀ is off by a mean of 0.25 eV (2.6%) and at most 0.7 eV, which passes the limit of 5% that was set beforehand. Their deeper levels aren't checked.", "On 16 measured polarisabilities (of hydrides, halides, three metallocenes and OsO4), ωB97M-V is off by a mean of 0.31 Å³ (3.6%), which passes the limit of 6% that was set beforehand, as do its trends. It had no case like this one, so this counts as unchecked."], "vertical_ionisation_energy_eV": {"ωB97M-V": 10.03, "PBE0-D3(BJ)": 9.56, "r²SCAN-D4": 9.3, "B2GP-PLYP-D3(BJ)": 9.86}, "Hartree–Fock_orbitals_[binding_eV,kinetic_eV,electrons]": [[10.6, 30.0, 4], [10.9, 26.4, 2, "moved to the ionisation energy"], [11.8, 24.9, 6], [13.1, 23.4, 6], [14.1, 24.7, 4], [14.3, 20.2, 2], [14.5, 25.9, 4], [16.3, 36.8, 4], [17.0, 34.2, 4], [17.2, 24.8, 2], [21.2, 26.4, 2], [22.0, 36.4, 4], [28.3, 40.3, 4], [28.7, 16.7, 6], [29.5, 14.3, 2], [34.2, 38.2, 2], [52.7, 46.6, 6], [91.8, 36.2, 2], [307.7, 435.9, 10]], "BEB_cross_section_Å²": {"12 eV": 0.681, "15 eV": 3.39, "20 eV": 9.32, "30 eV": 17.6, "50 eV": 24.4, "70 eV": 25.8, "100 eV": 25.1, "200 eV": 19.7, "500 eV": 11.5, "1000 eV": 6.94}, "its_peak": {"eV": 73, "Å²": 25.9}, "BEB_rate_coefficient_for_Maxwellian_electrons_m³_per_s": {"kT = 2 eV": {"value": 5.1e-16, "with_the_methods'_highest_and_lowest_ionisation_energies": [5.1e-16, 5.9e-16]}, "kT = 3 eV": {"value": 4.6e-15, "with_the_methods'_highest_and_lowest_ionisation_energies": [4.6e-15, 5e-15]}, "kT = 5 eV": {"value": 3.2e-14, "with_the_methods'_highest_and_lowest_ionisation_energies": [3.2e-14, 3.4e-14]}, "kT = 10 eV": {"value": 1.8e-13, "with_the_methods'_highest_and_lowest_ionisation_energies": [1.8e-13, 1.8e-13]}}, "on_G₀W₀'s_levels": {"G₀W₀_levels_[binding_eV,kinetic_eV,electrons,make-up]": [[10.1, 28.3, 4, "80% Cl 3p"], [10.1, 29.9, 2, "59% Cl 3p, 37% C 2p"], [10.9, 25.3, 6, "96% Cl 3p"], [12.1, 25.2, 4, "67% Cl 3p, 28% C 2p"], [12.2, 22.1, 2, "85% Cl 3p"], [12.8, 26.1, 4, "61% Cl 3p, 23% Ta 5d"], [13.0, 20.8, 2, "77% Cl 3p, 22% Ta 5d"], [13.3, 26.6, 4, "70% Cl 3p"], [14.7, 37.1, 4, "76% C 2p"], [15.4, 25.8, 2, "76% C 2p"], [15.4, 34.9, 4, "69% C 2p, 26% H 1s"], [19.1, 26.7, 2, "54% C 2p, 28% H 1s"], [19.5, 37.2, 4, "50% C 2p, 25% C 2s"], [24.1, 16.7, 6, "89% Cl 3s"], [24.2, 41.3, 4, "51% C 2s, 27% C 2p"], [24.7, 14.4, 2, "81% Cl 3s"], [28.9, 38.8, 2, "61% C 2s, 25% C 2p"], [47.6, 46.5, 6, "98% Ta 5p", "DFT's"], [82.2, 36.6, 2, "97% Ta 5s", "DFT's"], [281.5, 435.4, 10, "99% C 1s", "DFT's"]], "BEB_cross_section_Å²": {"12 eV": 1.2, "15 eV": 5.13, "20 eV": 12.2, "30 eV": 21.7, "50 eV": 28.9, "70 eV": 30.1, "100 eV": 28.8, "200 eV": 22.4, "500 eV": 12.9, "1000 eV": 7.75}, "its_peak": {"eV": 69, "Å²": 30.1}, "BEB_rate_coefficient_for_Maxwellian_electrons_m³_per_s": {"kT = 2 eV": 7.7e-16, "kT = 3 eV": 6.6e-15, "kT = 5 eV": 4.3e-14, "kT = 10 eV": 2.2e-13}, "agreement": "Its first level, at 10.06 eV, is within 1% of ωB97M-V's vertical ionisation energy without its spin–orbit shift. Its peak is 16% above that on Hartree–Fock's levels, and its rate at kT = 3 eV is 43% above theirs."}, "in_ωB97M-V": {"dipole_moment_D": 6.0, "mean_polarisability_Å³": 22.1}, "atoms_in_ωB97X-D3(BJ)_Å": "Ta 0.000 0.000 0.000; C 1.732 1.507 0.738; C 0.949 1.193 1.878; C 1.092 -0.193 2.140; C 1.961 -0.737 1.161; C 2.358 0.314 0.294; H 1.797 2.481 0.256; H 0.315 1.885 2.428; H 0.580 -0.751 2.921; H 2.220 -1.789 1.050; H 2.976 0.211 -0.597; Cl 0.679 -1.555 -1.625; Cl 0.007 1.504 -1.804; Cl -1.868 1.237 0.702; Cl -1.193 -1.823 0.876", "run_times": ["ωB97X-D3(BJ) relaxations of a neutral species, with its vibrations, and its single points in four functionals and with spin–orbit coupling, and its ions at that structure, its Hartree–Fock orbitals and its dipole in small fields, in PySCF (15 atoms): 1,155 s on 16 vCPUs (Intel Xeon).", "ωB97X-D3(BJ) single points of a neutral and its cation, with the neutral's Hartree–Fock orbitals and G0W0 levels, in PySCF (15 atoms): 321 s on 16 vCPUs (AMD EPYC)."]}